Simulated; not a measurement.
{"formula": "ScMg12", "space_group": "I4/mmm", "property": "electric field gradients and quadrupole couplings", "method": {"name": "r²SCAN", "program": "dft", "known_error": "In our tests on 74 crystals, 83 quadrupole couplings of various elements lay typically 10% from the measured ones, and within 25% four times in five, though small ones can be far off."}, "caution": "Some of these results are doubtful; see the notes after them.", "structure": {"cell": {"a": 10.18, "c": 5.806}, "sites": [["Sc", "2a", 0, 0, 0], ["Mg", "8f", 0.25, 0.25, 0.25], ["Mg", "8i", 0.3496, 0, 0], ["Mg", "8j", 0.2916, 0.5, 0]], "relaxed_in": "r²SCAN", "starting_structure": "a guess, made by putting other elements into another crystal's structure, and relaxing or resizing it with learned potentials"}, "values": {"sites": null}, "ground_state": {"method": "r²SCAN", "program": "dft", "energy_above_hull_meV_per_atom": 56, "magnetic_order": "none"}, "notes_on_the_results": {"notes": ["The gradients are for atoms at rest. Vzz is the tensor's principal value of largest size, in 10²¹ V/m², and η its asymmetry. C_Q is the size of eQVzz/h, for ⁴⁵Sc, which has spin 7/2 and Q = −220 mb (Stone, IAEA, INDC(NDS)-0833, 2021). A site's number counts its element's sites in the structure's order. None is given as a value, since a gradient at Sc didn't settle.", "The gradient at Sc didn't settle, since its Vzz of about −0.24 changes by 0.08 on a coarser mesh of k-points.", "Vzz at other sites: Mg1 −0.69, Mg2 +0.46, Mg3 +0.61 (with η = 0.89, so of unsure sign).", "At another element's site that isn't called unsure, a coarser mesh of k-points may change the gradient by up to a quarter, or by 0.04 × 10²¹ V/m² where it is small."]}, "run_times": {"this_property": ["r²SCAN single point with electric field gradients (13 atoms, 768 k-points): 9 s on 16 vCPUs (AMD EPYC).", "r²SCAN single point with electric field gradients (13 atoms, 320 k-points): 15 s on 4 vCPUs (AMD EPYC).", "Together these used 3.4 vCPU-minutes."]}}